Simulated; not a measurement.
{"formula": "BaSr3Cu4", "space_group": "P3m1", "property": "relaxed structure and formation energy", "method": {"name": "r²SCAN+rVV10", "program": "dft", "known_error": "On layered crystals in our tests, it missed measured formation enthalpies by 0.08 eV per atom and volumes by 1.9% on average. Its competing phases and elements may have used one too. Put on one zero, their energies agreed within 0.13 meV per atom in nine of ten, but about one magnetic run in fifty ended in another state."}, "notes": ["A learned potential took the relaxation's first steps, and DFT finished it. No distortion of lower symmetry was looked for, except any that an order of spins or orbitals brings, so the crystal may be unstable against one.", "The hull is built from a list of measured and predicted phases of these elements, in the same method. Most of those were relaxed by a learned potential and then loosely by DFT, which in a few left the potential's cell as it was.", "In our tests the cohesive energies of 22 transition metals missed by 0.4 eV per atom on average, and a compound carries its elements' errors in proportion.", "The states at the Fermi level are averaged over about 0.1 eV.", "A label such as Sr1 counts that element's sites, in the structure's order.", "The formation energy is relative to bcc Ba, fcc Sr (ferromagnetic in r²SCAN+rVV10, unlike the real metal; the moments lower that metal by about 8 meV per Sr atom) and fcc Cu.", "Our list of phases has no other structure of this formula, so none was compared."], "caution": "Some of these results are doubtful; see the notes after them.", "structure": {"cell": {"a": 4.302, "c": 15.779}, "sites": [["Ba", "1a", 0, 0, 0], ["Sr", "1a", 0, 0, 0.2605], ["Sr", "1b", "1/3", "2/3", 0.4976], ["Sr", "1b", "1/3", "2/3", 0.7488], ["Cu", "1a", 0, 0, 0.6229], ["Cu", "1b", "1/3", "2/3", 0.136], ["Cu", "1c", "2/3", "1/3", 0.1358], ["Cu", "1c", "2/3", "1/3", 0.623]], "relaxed_in": "r²SCAN+rVV10", "before_relaxation": {"source": "a calculated one from the Open Quantum Materials Database", "space_group": "P3m1", "cell": {"a": 4.346, "c": 15.428}, "sites": [["Ba", "1a", 0, 0, 0], ["Sr", "1a", 0, 0, 0.2672], ["Sr", "1b", "1/3", "2/3", 0.5056], ["Sr", "1b", "1/3", "2/3", 0.7627], ["Cu", "1a", 0, 0, 0.6352], ["Cu", "1b", "1/3", "2/3", 0.1394], ["Cu", "1c", "2/3", "1/3", 0.1394], ["Cu", "1c", "2/3", "1/3", 0.6351]]}}, "values": {"formation_energy_eV_per_atom": -0.039, "energy_above_hull_meV_per_atom": 4, "cohesive_energy_eV_per_atom": 3.11, "band_gap_eV": 0.0, "states_at_fermi_level_per_eV_per_atom": 0.55, "unenhanced_sommerfeld_coefficient_mJ_per_K2_per_mol_of_atoms": 1.3, "density_g_per_cm3": 4.3, "volume_Å3_per_atom": 31.61, "magnetic_order": "none", "dimensions_of_bonding": 2, "is_polar": true, "nearest_neighbours_Å": {"Cu–Cu": 2.48, "Sr–Cu": 3.17, "Ba–Cu": 3.28}, "neighbours": {"Ba": "6 Cu at 3.28 Å", "Sr1, Sr2 and Sr3": "6 Cu at 3.17 to 3.18 Å", "Cu1 and Cu4": "3 Cu at 2.48 Å and 6 Sr at 3.17 to 3.18 Å", "Cu2 and Cu3": "3 Cu at 2.48 Å, 3 Sr at 3.17 Å and 3 Ba at 3.28 Å"}, "shortest_distances_of_other_pairs_Å": {"Sr–Sr": 3.96}, "lowest_mixture_of_other_formulas": [{"formula": "SrCu", "space_group": "P6_3/mmc", "share_of_atoms": 0.639, "formation_energy_eV_per_atom": -0.051, "structure_is_from": "the Materials Project"}, {"formula": "SrCu5", "space_group": "P6/mmm", "share_of_atoms": 0.216, "formation_energy_eV_per_atom": -0.036, "structure_is_from": "the Materials Project"}, {"formula": "Ba13Sr2", "space_group": "P-1", "share_of_atoms": 0.144, "formation_energy_eV_per_atom": -0.021, "structure_is_from": "Alexandria"}], "energy_above_that_mixture_meV_per_atom": 4}, "notes_on_the_results": {"notes": ["The strongest bonds, judged by their lengths, form layers, and the shortest contact between those is Sr–Sr at 4.49 Å.", "The relaxed crystal is itself among the listed phases, one from OQMD.", "No lower state came from starting with parallel spins.", "The Sr–Sr contact of 4.49 Å isn't counted as a bond, but is at most 5% longer than the bonds in Sr metal, so the crystal's bonding may well be three-dimensional after all."]}, "run_times": {"relaxation_and_ground_state": ["The learned potential PET-MAD, first guess at the structure, which DFT may not use (8 atoms): 15 s on 4 vCPUs (Intel Xeon).", "r²SCAN+rVV10 single point, 4 runs (8 atoms): from 16 s (192 k-points, light settings) to 49 s (192 k-points, spin-polarised, light settings) on 4 vCPUs (AMD EPYC), summing to 2.5 min.", "r²SCAN+rVV10 relaxation, 2 runs (8 atoms): 16 s (225 k-points, 5 steps) and 18 s (450 k-points, 4 steps) on 16 vCPUs (AMD EPYC).", "r²SCAN+rVV10 single point with band energies (8 atoms, 225 k-points, bands at 115 k-points): 18 s on 16 vCPUs (AMD EPYC).", "Together these used 25 vCPU-minutes."]}}